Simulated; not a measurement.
{"formula": "ScW2Mn9", "space_group": "C2", "property": "magnetic ground state among collinear orders", "method": {"name": "r²SCAN", "program": "dft", "known_error": "On metals of V to Ni other than oxides and halides in our tests, it told rightly whether a magnet has a net moment or is an antiferromagnet in 82 of 96, made strong magnets' net moments 14% too large on average, and gave moments to 13 of 22 that have no magnetic order. Its competing phases and elements may have used any of our builds. Put on one zero, their energies agreed within 0.13 meV per atom in nine of ten, but about one magnetic run in fifty ended in another state."}, "notes": ["The moments are spins alone, and a site's is that within a sphere whose radius is about 0.4 of its atom's shortest bond.", "A label such as Mn1 counts that element's sites, in the structure's order.", "The values with spin–orbit coupling rest on a further run, with no atom moved and the spins started along c. All the others leave it out.", "Plain r²SCAN's moments in the antiferromagnetic metals that we tested were about right where the measured ones are large, but 1 to 2 μB too high where those are about 2 μB or less. Plain r²SCAN also gives moments, small or large, to many metals that have no magnetic order.", "r²SCAN's large moments on Mn made several metals' volumes over 5% too large in our tests."], "caution": "Some of these results are doubtful; see the notes after them.", "structure": {"cell": {"a": 8.603, "b": 4.955, "c": 8.607, "beta": 109.34}, "sites": [["Sc", "2a", 0, 0, 0], ["W", "4c", 0.1482, 0.977, 0.4417], ["Mn", "2b", 0, 0.4928, 0.5], ["Mn", "4c", 0.0858, 0.4588, 0.2567], ["Mn", "4c", 0.1635, 0.2161, 0.7394], ["Mn", "4c", 0.1657, 0.5165, 0.9968], ["Mn", "4c", 0.1684, 0.73, 0.7359]], "relaxed_in": "r²SCAN", "starting_structure": "a calculated one from the Alexandria database"}, "values": {"magnetic_order": "antiferromagnetic", "kind_of_order_is_decided_in_this_method": true, "net_moment_μB_per_formula_unit": 0.0, "site_moments_μB": {"W": [0.09, -0.09], "Mn1": [2.84, -2.84], "Mn4": [3.31, -3.31], "Mn5": [2.94, -2.94], "Mn3": [3.04, -3.04], "Mn2": [2.95, -2.95]}, "with_spin_orbit": {"sizes_of_spin_moments_μB": {"Mn": {"from": 2.83, "to": 3.31}}}, "without_it_on_the_same_k_points": {"sizes_of_spin_moments_μB": {"Mn": {"from": 2.84, "to": 3.31}}}, "list_of_orders": [{"order": "the ground state's order (spins opposed in 2/3 of the Mn–Mn pairs at 2.43 Å, 2/3 at 2.53 Å, 2/3 at 2.55 Å and 2/3 at 2.86 Å)", "energy_meV_per_magnetic_atom": -233}, {"order": "spins opposed in 2/3 of the Mn–Mn pairs at 2.43 Å, 2/3 at 2.53 Å, 2/3 at 2.55 Å and none at 2.86 Å", "energy_meV_per_magnetic_atom": -223}, {"order": "spins opposed in 1/4 of the Mn–Mn pairs at 2.43 Å, none at 2.53 Å, all at 2.55 Å and none at 2.86 Å", "energy_meV_per_magnetic_atom": -219}, {"order": "spins opposed in half of the Mn–Mn pairs at 2.43 Å, none at 2.53 Å, all at 2.55 Å and none at 2.86 Å", "energy_meV_per_magnetic_atom": -215}, {"order": "spins opposed in half of the Mn–Mn pairs at 2.43 Å, none at 2.53 Å, none at 2.55 Å and none at 2.86 Å", "energy_meV_per_magnetic_atom": 0}]}, "ground_state": {"method": "r²SCAN", "program": "dft", "energy_above_hull_meV_per_atom": 161}, "notes_on_the_results": {"notes": ["By their coarse meshes of k-points, the list's energies can be several meV off.", "The crystal's relaxation began in space group R-3m with 12 atoms in the primitive cell, and didn't keep that symmetry.", "Spins are opposed in all of the Mn1–Mn5 pairs at 2.38 Å and in all of the Mn2–Mn5 pairs at 2.38 Å.", "This is the lowest state found from 71 collinear starts. The list's distances and energies, per Mn, are from rougher runs with fewer k-points, on one structure from earlier in the search, far from the final one. With the two compared states relaxed and with the full k-points, this state lies 48 meV per Mn below the state that parallel spins led to. Some spins of a parallel start turned over by themselves, so there is no relaxed parallel state to compare with. The list leaves out further states, from −214 up.", "By our own fit to the orders' energies, the couplings compete. So a non-collinear order, which this search leaves out, may be lower."]}}